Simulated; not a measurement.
{"material": "amorphous Si₀.₆La₀.₄O₁.₈ on Ge", "family": "amorphous insulators on silicon, germanium and other cubic channels", "design": {"channel": "Ge", "host": "Si", "guest": "La", "share": 0.4, "nitrogen": 0}, "what": "one cell of amorphous Si₀.₆La₀.₄O₁.₈", "formula": "La16O72Si24", "method": "Quenched from the melt with the learned potential PET-MAD, which also gave the vibrations, and relaxed with its cell in r²SCAN (our DFT code). The gap with vibrations is from one snapshot, so its difference from the gap at rest is noisy. A gap is at Γ. It passes over one filled level for every 20 anions, and up to as many empty ones that are spread over fewer than ten atoms. The optical permittivity is from r²SCAN in VASP.", "check_against_measurements": {"summary": "This method failed its check, against internal photoemission from one group on 12 channels and photoemission from seven groups on silicon. Between channels, a change in the insulator's conduction edge over the channel's valence edge was 0.68 eV off (root mean square), where 0.5 was allowed and predicting no change gives 0.70. A change of insulator was 0.69 eV off for electrons, against 0.64, and 0.87 for holes, against 0.92. Without silica, both were about twice as far off as predicting no change. Against internal photoemission, the conduction edges of insulators other than silica lay 0.5 eV too low on silicon, on average, and 0.5 eV too high on germanium. Barriers for holes were 0.7 eV too high on average, and Al₂O₃'s and HfO₂'s on silicon 0.9 to 2.3 eV too high. Nine of the alloy channels weren't compared, SiGe among them. The channel's gap, which the barrier for electrons subtracts, is unchecked, as are the density, the permittivity and the bonds.", "properties": {}}, "caveats": ["By our own rule, a cell is partly crystallised if its cations' strongest Bragg peak is over half a perfect crystal's. Glassy ones have 0.15 to 0.4 of it, and some lie between.", "The hybrid's gaps of these glasses can miss those of real films by about 2 eV either way. Silica's is 9.9 eV against a measured 8.9 (Afanas'ev and Stesmans, 2000)."], "quench_ps": 13.8, "partly_crystallised": false, "density_g_cm3": 4.139, "optical_permittivity_zz": 2.949, "gap_ev": {"r2scan": 4.803, "hse06": 5.805, "dielectric_dependent_pbe0": 7.414, "dielectric_dependent_pbe0_with_vibrations": 7.343}, "cations": {"La": {"anions_around": 7.25, "median_bond_angstrom": 2.531}, "Si": {"anions_around": 4.0, "median_bond_angstrom": 1.627}}, "largest_force_left_ev_angstrom": 0.058, "structure_from_learned_potential": {"lattice_angstrom": [[11.751, 0.0, 0.0], [0.0, 11.751, 0.0], [0.0, 0.0, 11.751]], "sites_fractional": [["O", 0.5329, 0.5138, 0.7283], ["O", 0.975, 0.3365, 0.8285], ["O", 0.5604, 0.3935, 0.3628], ["Si", 0.6587, 0.4452, 0.4469], ["O", 0.3351, 0.3345, 0.0098], ["Si", 0.1194, 0.2023, 0.1643], ["Si", 0.3447, 0.6531, 0.5254], ["O", 0.0607, 0.6823, 0.3331], ["Si", 0.9642, 0.7386, 0.0111], ["O", 0.5823, 0.0559, 0.7004], ["O", 0.3796, 0.6696, 0.6612], ["O", 0.7676, 0.4912, 0.7001], ["O", 0.6378, 0.3445, 0.812], ["O", 0.8137, 0.1693, 0.7736], ["O", 0.6419, 0.5814, 0.4756], ["Si", 0.171, 0.7405, 0.3901], ["La", 0.1786, 0.0568, 0.7704], ["Si", 0.9179, 0.2191, 0.8596], ["O", 0.6512, 0.5986, 0.9404], ["Si", 0.2122, 0.3253, 0.9505], ["O", 0.2771, 0.7228, 0.3038], ["La", 0.6611, 0.17, 0.921], ["La", 0.4115, 0.3457, 0.4968], ["Si", 0.3947, 0.7958, 0.332], ["O", 0.081, 0.1907, 0.6522], ["O", 0.6592, 0.7541, 0.6383], ["O", 0.2495, 0.167, 0.1939], ["O", 0.3131, 0.4577, 0.6807], ["La", 0.6962, 0.2961, 0.2413], ["O", 0.1164, 0.2733, 0.0432], ["O", 0.3632, 0.0263, 0.6978], ["O", 0.526, 0.776, 0.0535], ["La", 0.1277, 0.3827, 0.7022], ["O", 0.4421, 0.1602, 0.3825], ["O", 0.7731, 0.4067, 0.3857], ["O", 0.3675, 0.9253, 0.309], ["Si", 0.8507, 0.0321, 0.7928], ["O", 0.1314, 0.5239, 0.1658], ["La", 0.5156, 0.439, 0.9595], ["O", 0.1594, 0.4489, 0.9199], ["O", 0.147, 0.8755, 0.4106], ["La", 0.7387, 0.7813, 0.8364], ["O", 0.8372, 0.9347, 0.7012], ["O", 0.8783, 0.6733, 0.762], ["O", 0.3744, 0.5705, 0.8705], ["Si", 0.7099, 0.6922, 0.524], ["Si", 0.1042, 0.3372, 0.3825], ["La", 0.2565, 0.6103, 0.0392], ["La", 0.9178, 0.0046, 0.064], ["O", 0.5812, 0.9875, 0.0305], ["O", 0.7776, 0.9915, 0.9029], ["O", 0.9496, 0.8317, 0.9096], ["Si", 0.0054, 0.1705, 0.5394], ["O", 0.5591, 0.2681, 0.0694], ["Si", 0.6588, 0.0011, 0.1521], ["Si", 0.8726, 0.5743, 0.6652], ["O", 0.2115, 0.2453, 0.8398], ["O", 0.4562, 0.5723, 0.1102], ["O", 0.0526, 0.643, 0.9675], ["O", 0.9244, 0.5544, 0.2241], ["O", 0.9765, 0.0822, 0.8466], ["O", 0.5474, 0.8521, 0.8446], ["O", 0.871, 0.2246, 0.9871], ["O", 0.2071, 0.687, 0.5141], ["Si", 0.5348, 0.6766, 0.1491], ["La", 0.2653, 0.0752, 0.3685], ["O", 0.9702, 0.8095, 0.1283], ["O", 0.8421, 0.6647, 0.0201], ["O", 0.7662, 0.4513, 0.0712], ["O", 0.7454, 0.8979, 0.1745], ["O", 0.224, 0.7981, 0.0571], ["Si", 0.7324, 0.5818, 0.0485], ["O", 0.7209, 0.788, 0.4272], ["La", 0.3985, 0.1442, 0.0573], ["O", 0.6745, 0.141, 0.3824], ["Si", 0.5521, 0.0773, 0.373], ["O", 0.0035, 0.5341, 0.6626], ["O", 0.4627, 0.1499, 0.8655], ["Si", 0.3969, 0.5497, 0.7372], ["O", 0.9257, 0.897, 0.4335], ["O", 0.5538, 0.0311, 0.2375], ["O", 0.071, 0.2975, 0.2539], ["O", 0.0901, 0.474, 0.3814], ["Si", 0.2423, 0.8969, 0.967], ["O", 0.6707, 0.6402, 0.1625], ["O", 0.3805, 0.9328, 0.9753], ["La", 0.8468, 0.7484, 0.2809], ["O", 0.0778, 0.0685, 0.4686], ["Si", 0.6432, 0.4285, 0.704], ["O", 0.8394, 0.6411, 0.5473], ["O", 0.1886, 0.0231, 0.9762], ["O", 0.499, 0.7367, 0.2672], ["O", 0.8815, 0.1235, 0.5534], ["O", 0.0385, 0.095, 0.1766], ["Si", 0.4632, 0.1243, 0.7267], ["La", 0.7545, 0.9879, 0.5162], ["Si", 0.0439, 0.9317, 0.4908], ["La", 0.9769, 0.4474, 0.0298], ["O", 0.0088, 0.2904, 0.4709], ["La", 0.4897, 0.8802, 0.6423], ["O", 0.4096, 0.7683, 0.471], ["O", 0.7368, 0.1112, 0.1268], ["O", 0.2245, 0.2864, 0.4242], ["O", 0.3779, 0.5391, 0.4669], ["O", 0.0719, 0.9025, 0.6229], ["Si", 0.0513, 0.5529, 0.2737], ["La", 0.0656, 0.7449, 0.7513], ["O", 0.433, 0.2334, 0.6522], ["O", 0.6255, 0.3837, 0.5728], ["Si", 0.5077, 0.8821, 0.9708], ["O", 0.5503, 0.9762, 0.4671], ["O", 0.2095, 0.8527, 0.8376]]}, "structure_after_r2scan": {"lattice_angstrom": [[12.192, -0.046, -0.218], [-0.046, 11.584, -0.124], [-0.218, -0.124, 11.506]], "sites_fractional": [["O", 0.5217, 0.5063, 0.7295], ["O", 0.9775, 0.3333, 0.8333], ["O", 0.5566, 0.3933, 0.3545], ["Si", 0.6484, 0.4498, 0.4452], ["O", 0.332, 0.338, 0.0163], ["Si", 0.1279, 0.198, 0.1577], ["Si", 0.3481, 0.6557, 0.5251], ["O", 0.0686, 0.6807, 0.3326], ["Si", 0.9577, 0.7385, 0.0197], ["O", 0.5718, 0.0678, 0.7212], ["O", 0.3868, 0.6735, 0.6633], ["O", 0.7544, 0.4965, 0.7029], ["O", 0.6367, 0.3436, 0.8122], ["O", 0.8176, 0.1654, 0.7731], ["O", 0.6279, 0.587, 0.4768], ["Si", 0.1786, 0.741, 0.3867], ["La", 0.1795, 0.0599, 0.7697], ["Si", 0.9196, 0.2162, 0.8643], ["O", 0.6523, 0.5946, 0.939], ["Si", 0.2137, 0.3286, 0.95], ["O", 0.2784, 0.7221, 0.2984], ["La", 0.6591, 0.1666, 0.912], ["La", 0.4119, 0.3481, 0.4896], ["Si", 0.3948, 0.795, 0.3293], ["O", 0.0715, 0.1888, 0.6554], ["O", 0.6602, 0.7654, 0.6334], ["O", 0.2539, 0.1688, 0.195], ["O", 0.3026, 0.4649, 0.6746], ["La", 0.6959, 0.3011, 0.2371], ["O", 0.1214, 0.2709, 0.0369], ["O", 0.3597, 0.034, 0.6943], ["O", 0.5339, 0.7735, 0.0574], ["La", 0.1207, 0.3873, 0.6991], ["O", 0.4425, 0.1548, 0.381], ["O", 0.7625, 0.4198, 0.39], ["O", 0.3701, 0.9259, 0.3044], ["Si", 0.8537, 0.0273, 0.7937], ["O", 0.1351, 0.5196, 0.1662], ["La", 0.5072, 0.4328, 0.9565], ["O", 0.1605, 0.4534, 0.9206], ["O", 0.1519, 0.8773, 0.4083], ["La", 0.7336, 0.7753, 0.8401], ["O", 0.844, 0.9319, 0.6942], ["O", 0.8708, 0.6739, 0.7642], ["O", 0.3727, 0.5711, 0.8731], ["Si", 0.7046, 0.6957, 0.5199], ["Si", 0.1118, 0.3333, 0.3828], ["La", 0.2573, 0.6086, 0.0445], ["La", 0.9059, 0.0063, 0.0755], ["O", 0.5849, 0.9853, 0.0254], ["O", 0.7771, 0.9882, 0.8991], ["O", 0.9405, 0.8342, 0.9191], ["Si", 0.005, 0.1698, 0.5331], ["O", 0.5614, 0.2703, 0.0699], ["Si", 0.6587, 0.9993, 0.1531], ["Si", 0.8609, 0.5717, 0.6653], ["O", 0.2136, 0.2525, 0.8318], ["O", 0.4573, 0.5689, 0.1092], ["O", 0.0425, 0.6435, 0.9744], ["O", 0.9359, 0.5418, 0.2271], ["O", 0.9756, 0.0779, 0.8539], ["O", 0.5499, 0.8417, 0.8419], ["O", 0.8753, 0.225, 0.9935], ["O", 0.2158, 0.6882, 0.5124], ["Si", 0.5373, 0.6723, 0.1526], ["La", 0.2661, 0.0715, 0.3689], ["O", 0.9685, 0.8112, 0.1404], ["O", 0.8369, 0.6671, 0.0323], ["O", 0.771, 0.4487, 0.0741], ["O", 0.7455, 0.8985, 0.1799], ["O", 0.2342, 0.8023, 0.0596], ["Si", 0.7317, 0.5777, 0.0508], ["O", 0.7234, 0.7863, 0.4183], ["La", 0.402, 0.1435, 0.0637], ["O", 0.67, 0.1438, 0.3827], ["Si", 0.5524, 0.0771, 0.3736], ["O", 0.9862, 0.5291, 0.664], ["O", 0.4548, 0.1668, 0.8727], ["Si", 0.3919, 0.5507, 0.737], ["O", 0.9329, 0.8893, 0.4249], ["O", 0.5551, 0.0256, 0.2353], ["O", 0.0775, 0.292, 0.2505], ["O", 0.1041, 0.4725, 0.3858], ["Si", 0.2527, 0.8994, 0.9672], ["O", 0.6679, 0.6322, 0.1673], ["O", 0.3887, 0.9223, 0.9663], ["La", 0.8537, 0.7365, 0.2841], ["O", 0.077, 0.0685, 0.4627], ["Si", 0.6348, 0.4299, 0.7049], ["O", 0.8274, 0.6386, 0.545], ["O", 0.2202, 0.0348, 0.9769], ["O", 0.4972, 0.7337, 0.271], ["O", 0.8832, 0.1266, 0.5338], ["O", 0.0524, 0.0865, 0.1647], ["Si", 0.4539, 0.1354, 0.7321], ["La", 0.7617, 0.9846, 0.5024], ["Si", 0.0479, 0.9298, 0.4841], ["La", 0.9775, 0.4426, 0.031], ["O", 0.0173, 0.2933, 0.4697], ["La", 0.4939, 0.8876, 0.6439], ["O", 0.4081, 0.7735, 0.472], ["O", 0.7338, 0.1119, 0.1291], ["O", 0.226, 0.2803, 0.4301], ["O", 0.3805, 0.542, 0.4611], ["O", 0.0729, 0.9034, 0.6198], ["Si", 0.0606, 0.5479, 0.2756], ["La", 0.0465, 0.7549, 0.7569], ["O", 0.4318, 0.2441, 0.653], ["O", 0.6173, 0.3847, 0.5698], ["Si", 0.5116, 0.8753, 0.9691], ["O", 0.5586, 0.9772, 0.4709], ["O", 0.1992, 0.8561, 0.8398]]}, "run_times": ["r²SCAN and HSE06 on the channel's crystal in our DFT code (8 atoms): 44 s on 16 vCPUs (Intel Xeon).", "melt, quench and vibrations of the glass with PET-MAD, 6 runs (112 atoms): 1,949 to 2,708 s each on 4 vCPUs (AMD EPYC).", "r²SCAN relaxation of the glass in our DFT code, 6 runs (112 atoms): 209 to 543 s each on 16 vCPUs (AMD EPYC).", "levels of the glass in our DFT code, once with HSE06 and twice with dielectric-dependent PBE0, 6 runs (112 atoms): 307 to 638 s each on 16 vCPUs (AMD EPYC).", "melt and quench of the insulator on the channel with PET-MAD, 10 runs (230 atoms): 713 to 1,397 s each on 16 vCPUs (AMD EPYC).", "r²SCAN relaxation of the stack in our DFT code, 10 runs (230 atoms): 295 to 746 s each on 16 vCPUs (AMD EPYC, Intel Xeon)."]}